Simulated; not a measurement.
{"formula": "Ca2Pd2Au15", "space_group": "R-3m", "property": "electric field gradients and quadrupole couplings", "method": {"name": "r²SCAN", "program": "our DFT code", "known_error": "These runs use's own PAW data, which differ from the ground state's."}, "notes": ["The gradients are for atoms at rest. Vzz is the tensor's principal value of largest size. A coupling is the size of eQVzz/h, for the isotope's tabulated quadrupole moment Q (Stone, IAEA, INDC(NDS)-0833, 2021). A site's number counts its element's sites in the structure's order.", "Spin–orbit coupling is left out, which can move the gradients at and beside Au. In our tests it moved some heavy elements' by next to nothing, and Bi's in Bi₂Se₃ by over half."], "caution": "Some of these results are doubtful; see the notes after them.", "values": {"sites": {"Ca": {"Vzz_1e21_V_per_m2": 0.67, "asymmetry": 0.0, "isotope": "43Ca", "quadrupole_coupling_size_MHz": 0.657, "highest_NQR_line_MHz": 0.141}, "Pd": {"Vzz_1e21_V_per_m2": 3.2, "asymmetry": 0.0, "isotope": "105Pd", "quadrupole_coupling_size_MHz": 51.1, "highest_NQR_line_MHz": 15.3}, "Au1": {"Vzz_1e21_V_per_m2": 15.0, "asymmetry": 0.6, "Vzz_axis": "at 71° to its shortest bond (to Au)", "isotope": "197Au", "quadrupole_coupling_size_MHz": 198, "highest_NQR_line_MHz": 105}, "Au2": {"Vzz_1e21_V_per_m2": -16.2, "asymmetry": 0.31, "Vzz_axis": "at 22° to its shortest bond (to Au)", "isotope": "197Au", "quadrupole_coupling_size_MHz": 214, "highest_NQR_line_MHz": 109}, "Au3": {"Vzz_1e21_V_per_m2": -19.8, "asymmetry": 0.52, "Vzz_axis": "at right angles to c", "isotope": "197Au", "quadrupole_coupling_size_MHz": 262, "highest_NQR_line_MHz": 137}}}, "structure": {"cell": {"a": 9.521, "c": 13.982}, "sites": [["Ca", "6c", 0, 0, 0.3278], ["Pd", "6c", 0, 0, 0.0992], ["Au", "9d", 0.5, 0, 0.5], ["Au", "18f", 0.3026, 0, 0], ["Au", "18h", 0.1644, 0.8356, 0.4835]], "relaxed_in": "r²SCAN", "starting_structure": "a calculated one from the Alexandria database"}, "ground_state": {"method": "r²SCAN", "program": "our DFT code", "energy_above_hull_meV_per_atom": 41, "magnetic_order": "none"}, "notes_on_the_results": {"notes": ["By Löwdin's projections in our DFT code, Au1's d orbitals hold 9.72 electrons, and dxy + dx²−y² − (dxz + dyz)/2 − dz² is −0.02, with z along the axis of Vzz; Au2's d orbitals hold 9.76 electrons, and dxy + dx²−y² − (dxz + dyz)/2 − dz² is +0.03, with z along the axis of Vzz; Au3's d orbitals hold 9.74 electrons, and dxy + dx²−y² − (dxz + dyz)/2 − dz² is +0.04, with z along the axis of Vzz. These counts move charge from anions to cations, so they compare only between sites with like neighbours, and to about 0.03 electron. A positive imbalance makes Vzz more positive, but uneven p orbitals, which aren't counted, often outweigh it.", "The gradient at Pd is what is left of large parts that cancel. In our repeats of gradients over 0.3 × 10²¹ V/m² that passed our other checks, our DFT code's and VASP's sizes differed by over a quarter at 3 of 36 sites of Pd.", "The gradient at Au1, Au2 and Au3 is less sure than the known error says. Those of linear gold(I) were 11 to 38% too small, and those of square-planar gold(III) up to 1.9 mm/s off, most of all where the measured one is near zero.", "At Ca and Pd, a coarser mesh of k-points may change the gradient by up to a quarter, or by 0.04 × 10²¹ V/m² where it is small."]}, "run_times": {"this_property": ["Our DFT code, r²SCAN single point with electric field gradients (19 atoms, 9×9×9 k-mesh): 42 s on 16 vCPUs (Intel Xeon).", "Our DFT code, r²SCAN single point with electric field gradients on a coarser k-mesh as a check (19 atoms, 7×7×7 k-mesh): 1.7 min on 4 vCPUs (Intel Xeon).", "Our DFT code, r²SCAN single point (19 atoms, 7×7×7 k-mesh): 62 s on 16 vCPUs (Intel Xeon).", "Together these used 35 vCPU-minutes."]}}